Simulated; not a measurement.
{"formula": "AgHgVO4", "space_group": "C2", "property": "effective masses", "method": {"name": "r²SCAN without spin–orbit coupling or phonons, as the bare bands' conductivity masses, averaged over each edge's carriers at 300 K", "program": "The DFT code and BoltzTraP2 26.3.1", "known_error": "In our tests against HSE06 with spin–orbit coupling, r²SCAN's mean masses were 8% off for the electrons of 12 semiconductors and 13% off for the holes of nine, which were mostly too light."}, "notes": ["A carrier's mass is the harmonic mean over directions.", "The distance to the next band is the least at one k-point, among the states within 0.1 eV of the edge.", "Spin–orbit coupling on its heavy atoms can change the masses markedly.", "Coordinates of k are in the reciprocal axes of the conventional cell.", "The remaining notes are on the crystal's structure and ground state.", "A real form can lie above another if it is made at high pressure or temperature. DFT can also misrank two forms, as r²SCAN puts rutile above anatase, and hcp Co above bcc.", "r²SCAN puts Cu's and Ag's filled d levels too high, so such a compound's gap is typically 0.8 to 1.5 eV too narrow, and can close."], "caution": "The crystal's structure or ground state is in some doubt; see the notes after the results.", "values": {"electron_mass_mₑ": 1.5, "electron_masses_by_direction_mₑ": {"at 7° from c": 0.91, "along b": 1.6, "at 7° from the normal to the bc plane": 3.0}, "electron_density_of_states_mass_mₑ": 1.5, "effective_density_of_conduction_states_at_300_K_per_cm3": 4.7e+19, "conduction_bottom_at": "Γ", "distance_to_the_next_conduction_band_eV": 0.93, "hole_mass_mₑ": 2.3, "hole_masses_by_direction_mₑ": {"along c": 1.1, "along b": 2.6, "normal to the bc plane": 39}, "hole_density_of_states_mass_mₑ": 5.0, "effective_density_of_valence_states_at_300_K_per_cm3": 2.8e+20, "valence_top_at": "near k = (0.01, 0.51, −0.5)", "distance_to_the_next_valence_band_eV": 0.17}, "structure": {"cell": {"a": 10.321, "b": 5.438, "c": 7.158, "beta": 98.43}, "sites": [["Ag", "4c", 0.1331, 0, 0.2173], ["Hg", "2a", 0, 0.5253, 0], ["Hg", "2b", 0, 0.4858, 0.5], ["V", "4c", 0.187, 0.9894, 0.7283], ["O", "4c", 0.1355, 0.1364, 0.5239], ["O", "4c", 0.117, 0.1157, 0.9029], ["O", "4c", 0.1379, 0.5419, 0.2328], ["O", "4c", 0.1434, 0.6827, 0.7146]], "relaxed_in": "r²SCAN", "starting_structure": "a measured one from the Crystallography Open Database"}, "ground_state": {"method": "r²SCAN", "program": "dft", "energy_above_hull_meV_per_atom": 28, "magnetic_order": "none"}, "notes_on_the_results": {"notes": ["The remaining notes are on the crystal's structure and ground state.", "The crystal lies 28 meV per atom above another structure of this formula, one from our own calculations in space group P-1."]}, "run_times": {"this_property": ["r²SCAN single point with band energies, 5 runs (14 atoms, 50 k-points): from 12 s (bands at 82 k-points) to 26 s (bands at 320 k-points) on 16 vCPUs (AMD EPYC), summing to 1.8 min.", "r²SCAN single point with band energies (14 atoms, 50 k-points, bands at 1 k-point): 13 s on 4 vCPUs (AMD EPYC).", "BoltzTraP2, band interpolation and Boltzmann transport (14 atoms, 3 bands, 593 irreducible k-points): 6 s on 4 vCPUs (Intel Xeon).", "Together these used 30 vCPU-minutes."]}}